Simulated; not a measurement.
{"formula": "ScGaTeO6", "space_group": "P-31c", "property": "Bader charges", "method": {"name": "r²SCAN, with Bader's analysis of the density", "program": "our DFT code", "known_error": "In our tests on over 100 crystals, our DFT code's and VASP's mean charges of an element differed by 0.01 e in the median, and by about 0.3 e at most, in perchlorates, where our DFT code's match a calculation with all the electrons."}, "notes": ["A Bader charge is not an oxidation state: in a salt it's usually smaller, and in an alloy it also counts how the atoms share the space.", "Our own script averages the atoms' charges, and gives any maximum of the density on a bond between two like atoms of a non-metal or metalloid to those atoms.", "The values leave out spin–orbit coupling.", "The remaining notes are on the crystal's structure and ground state.", "The gap in r²SCAN is typically 20 to 30% too narrow, by our tests."], "values": {"mean_charges_e": {"Sc": 2.21, "Ga": 2.02, "Te": 3.46, "O": -1.28}, "mean_basin_volumes_Å3": {"Sc": 8.7, "Ga": 6.8, "Te": 8.3, "O": 12.8}}, "structure": {"cell": {"a": 5.038, "c": 9.15}, "sites": [["Sc", "2b", 0, 0, 0], ["Ga", "2c", "1/3", "2/3", 0.25], ["Te", "2d", "2/3", "1/3", 0.25], ["O", "12i", 0.0082, 0.3543, 0.6342]], "relaxed_in": "r²SCAN", "starting_structure": "a calculated one from the Alexandria database"}, "ground_state": {"method": "r²SCAN", "program": "our DFT code", "energy_above_hull_meV_per_atom": 23, "magnetic_order": "none"}, "run_times": {"this_property": ["Our DFT code, r²SCAN single point with Bader charges (18 atoms, 256 k-points): 20 s on 4 vCPUs (AMD EPYC)."]}}